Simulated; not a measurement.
{"formula": "Hf6AuSb2", "space_group": "P-62m", "property": "Bader charges", "method": {"name": "r²SCAN, with Bader's analysis of the density", "program": "our DFT code", "known_error": "In our tests on over 100 crystals, our DFT code's and VASP's mean charges of an element differed by 0.01 e in the median, and by about 0.3 e at most, in perchlorates, where our DFT code's match a calculation with all the electrons."}, "notes": ["Sites are numbered by element in the order of the structure's list, and are given only where an element's atoms differ by 0.05 e or more.", "A Bader charge is not an oxidation state: in a salt it's usually smaller, and in an alloy it also counts how the atoms share the space.", "Our own script averages the atoms' charges, and gives any maximum of the density on a bond between two like atoms of a non-metal or metalloid to those atoms.", "Electrons between the atoms, as in an electride, count as an atom's unless the density has a maximum there.", "The values leave out spin–orbit coupling."], "values": {"mean_charges_e": {"Hf": 1.04, "Au": -2.49, "Sb": -1.87}, "charges_of_unlike_sites_e": {"Hf1": 0.95, "Hf2": 1.13}, "mean_basin_volumes_Å3": {"Hf": 17.7, "Au": 26.8, "Sb": 29.8}}, "structure": {"cell": {"a": 7.72, "c": 3.736}, "sites": [["Hf", "3f", 0.4042, 0, 0], ["Hf", "3g", 0.7459, 0, 0.5], ["Au", "1a", 0, 0, 0], ["Sb", "2d", "1/3", "2/3", 0.5]], "relaxed_in": "r²SCAN", "starting_structure": "a calculated one from the Alexandria database"}, "ground_state": {"method": "r²SCAN", "program": "our DFT code", "energy_above_hull_meV_per_atom": 0, "magnetic_order": "none"}, "run_times": {"this_property": ["Our DFT code, r²SCAN single point with Bader charges (9 atoms, 637 k-points): 51 s on 4 vCPUs (AMD EPYC)."]}}